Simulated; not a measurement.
{"what": "The least recoil energy that knocks C off a surface, as in sputtering and in the ion step of plasma atomic layer etching", "surface": "bare 4H-SiC(11-20)", "kick": "It's given to the C atom, along the outward normal.", "series": "Other records change the material, its ending, the modifier, its coverage, the kicked atoms or the angle.", "method": "Born–Oppenheimer molecular dynamics in plane-wave PAW DFT, with r²SCAN in VASP, a cutoff of 400 eV and no dipole correction. It has a shifted 2×2 mesh, Gaussian smearing of 0.08 eV, whose free energy it follows, and the PAW files C and Si.", "search": "The kicked atoms are given one common velocity, and the rest start still, at 0 K. Velocity Verlet moves them on VASP's forces, with no thermostat and a time step that keeps each move under about 0.1 Å. As bonds stretch, the electrons are solved again from spin-polarised starts, and a lower state is taken. A trial near the threshold then goes back to about where that state became the lower. The energy that it still gains is added to the outward motion of the kicked atoms and their ligands. A trial ends once the leading atom has turned back, or has come clear, with whatever it carries, by 2.5 Å more than the covalent radii's sum and at least 4 Å, or by 0.8 Å less once it's over the whole slab and pulled by under 0.2 eV/Å. One that does neither in 1.6 ps or 700 steps, or that nears the slab's next image, counts as not leaving. One that is clear counts as leaving if it has energy to spare. That is its kinetic energy along the normal, less the binding that remains and the numerical drift of the total energy, of which a hot molecule, or one with atoms that weren't kicked, is charged only its rise's share. The binding comes from the slab and the fragment calculated apart, each neutral and as it stands. Kicks are tried until one that takes it off and one that doesn't lie within 6%. That assumes that a stronger kick never does less, which can fail where the atom runs into others or can take them with it. Where that seemed likely, a weaker kick was tried too.", "limits": "This is one site and one direction, and counts only the first flight. What leaves is taken to be neutral, and the electrons stay in their lowest state that was found. Their total spin is free to change, which a real flight may be too quick for, and would then cost more. There are no vibrations, which would spread the threshold, and no spin–orbit coupling, which would lower it for a heavy open-shell atom. It isn't the ion energy at which sputtering begins, since an ion passes on only part of its energy, and that has to be turned outwards.", "check_against_measurements": "Three thresholds in r²SCAN were checked against electron-beam damage. A threshold's largest part is the energy to free an atom, which was checked by 24 elements' cohesive energies, without zero-point or spin–orbit terms. In r²SCAN those are a mean of 0.36 eV (6%) off, and the differences between elements 0.51 eV (25%), of which 94% have the right sign. The three thresholds meet the marks that were set beforehand, and those differences miss theirs, of 20%. Neither check has a surface of this sort, so it's unchecked.", "slab": "C₅₆Si₅₆, over 107 Å². The slab was cut from the bulk crystal, with 7 atomic layers and a bare, relaxed back. The lowest 3 are held. The best arrangements from annealing with the learned potential PET-MAD-S were at most 0.01 eV lower in DFT. Its lattice is r²SCAN+rVV10's, from our DFT code. Its free atoms were relaxed in r²SCAN in VASP, to a largest force of 0.03 eV/Å.", "threshold_in_r²SCAN": {"eV": 17.3, "between_eV": [16.84, 17.77], "found": "as the middle of those two kicks, to within 2.7%", "the_C_leaves_just_above_it_as": "C", "ratio_to_the_frozen_removal_energy": 1.46, "note": "After a kick of 16.84 eV, C turns back, with any bonds to the slab stretched far or broken. It then still has 2.0 eV of sideways motion, and wasn't followed further, so it might bounce off, and a kick under this threshold remove it in the end."}, "the_kicked_atoms": {"about": "In r²SCAN, before the kick. Bonds are judged by distance, up to 1.25 times the covalent radii's sum, but none is counted between a compound's cations, and only one for an H on a non-metal. Bader's charges scatter by about 0.1 e between like atoms, and divide a bond between the host's own atoms unreliably.", "kicked_mass_Da": 12.0, "depth_of_the_C_under_the_highest_atom_Å": 1.56, "bonds_to_the_rest_Å": {"C–Si": [1.84, 1.88, 1.88, 1.92]}, "in_the_way": "Going straight, a kicked C would pass 1.33 Å from Si 101. They're 1.84 Å apart at rest, and their covalent radii sum to 1.87. So it probably has to squeeze past, and the threshold may not be a measure of its bonds alone.", "Bader_charges_e": {"the_kicked_C": -2.71, "mean_of_the_atoms_that_hold_it": {"Si": 2.68}}, "the_slab's_gap_on_these_k_points_eV": 1.39}, "frozen_removal_energy": {"about": "The energy to take the kicked atoms far away with every atom frozen, theirs and the slab's, as single points on the r²SCAN structure. The slab and the free atoms are each neutral, and each the lowest that a few starting spins led to. The other methods start from r²SCAN's electronic states, and only rVV10 has long-range dispersion. Nothing relaxes, so it's more than a desorption energy.", "eV": {"r²SCAN": 11.81, "r²SCAN+rVV10": 11.95, "PBEsol": 12.0, "RPBE": 11.0, "HSE06": 12.1}, "the_methods": "agree that it costs energy", "spread_eV": 1.11, "spread_%_of_r²SCAN's": 9.4, "moments_in_r²SCAN_μB": {"free C": 2, "the slab that is left": 2.0}}, "trials_in_r²SCAN": [{"kick_eV": 16.84, "outcome": "the C turned back, while still moving fast sideways", "after_fs": 90, "steps_calculated": 85, "highest_rise_Å": 4.2, "gained_by_changes_of_spin_state_eV": 0.01, "drift_of_the_total_energy_%_of_the_kick": 0.1}, {"kick_eV": 17.77, "outcome": "C leaves", "after_fs": 76, "steps_calculated": 83, "highest_rise_Å": 5.14, "kinetic_energy_along_the_normal_eV": 0.62, "binding_that_remains_eV": 0.13, "spare_eV": 0.58, "gained_by_changes_of_spin_state_eV": 0.05, "drift_of_the_total_energy_%_of_the_kick": -0.5}, {"kick_eV": 18.3, "outcome": "C leaves", "after_fs": 68, "steps_calculated": 77, "highest_rise_Å": 5.22, "kinetic_energy_along_the_normal_eV": 1.16, "binding_that_remains_eV": 0.11, "spare_eV": 1.19, "gained_by_changes_of_spin_state_eV": 0.02, "drift_of_the_total_energy_%_of_the_kick": -0.7}, {"kick_eV": 21.05, "outcome": "C leaves", "after_fs": 48, "steps_calculated": 75, "highest_rise_Å": 5.28, "kinetic_energy_along_the_normal_eV": 4.7, "binding_that_remains_eV": 0.11, "spare_eV": 4.6, "gained_by_changes_of_spin_state_eV": 0.04, "drift_of_the_total_energy_%_of_the_kick": 0.0}], "the_slowest_flight_that_left": {"about": "In r²SCAN, after the kick of 17.77 eV. The rise, the kinetic energy and the pull are along the normal, for the centre of mass of the kicked atoms with any ligands that hung on them, less any that have broken away. Their moment is that within the PAW spheres, which hold only part of it.", "columns": ["fs", "rise_Å", "kinetic_energy_eV", "the_cell's_potential_energy_eV", "pull_back_eV_per_Å", "moment_μB"], "rows": [[3.26, 0.54, 15.01, 2.67, 9.9, 0.0], [6.99, 1.05, 9.49, 5.79, 8.93, 0.0], [11.15, 1.52, 6.13, 7.27, 6.46, 0.0], [16.76, 2.02, 4.21, 9.94, 2.11, 0.0], [23.16, 2.52, 3.54, 11.03, 0.56, 0.5], [29.9, 3.02, 3.35, 10.96, 0.87, 0.64], [37.7, 3.56, 2.48, 11.34, 2.12, 0.76], [45.92, 4.02, 1.53, 11.84, 1.81, 0.87], [58.26, 4.54, 0.84, 12.5, 0.81, 0.96], [72.76, 5.03, 0.64, 13.26, 0.25, 1.03]], "hardest_pull_eV_per_Å": 11.43, "at_a_rise_of_Å": 0.71, "as_C_comes_clear": {"angle_from_the_normal_deg": 64, "kinetic_energy_of_its_sideways_motion_eV": 2.68, "kinetic_energy_of_the_slab_eV": 1.13, "largest_move_of_an_atom_of_the_slab_Å": 1.01}}, "least_energy_of_a_particle_that_could_give_the_kick": {"about": "By the kinematics of one elastic head-on collision, from the r²SCAN threshold. They hold only for one direct hit from behind the atom, as by an electron that has crossed a thin foil, and aren't thresholds for a plasma's ions.", "an_ion_eV": {"He": 23.1, "Ne": 18.5, "Ar": 24.3, "Kr": 39.5, "Xe": 56.3}, "an_electron_keV": 87.3}, "tests_of_the_method": {"The frozen removal energy in r²SCAN on a Γ-centred 3×3 mesh": {"eV": 11.82, "difference_eV": 0.0, "difference_%": 0.0}}, "structure": {"about": "In Å, with atoms counted from 0.", "cell": [[10.652, 0.0, 0.0], [0.0, 10.068, 0.0], [0.0, 0.0, 23.3]], "symbols": ["Si", "Si", "Si", "Si", "Si", "Si", "Si", "Si", "C", "C", "C", "C", "C", "C", "C", "C", "Si", "Si", "Si", "Si", "Si", "Si", "Si", "Si", "C", "C", "C", "C", "C", "C", "C", "C", "Si", "Si", "Si", "Si", "Si", "Si", "Si", "Si", "C", "C", "C", "C", "C", "C", "C", "C", "Si", "Si", "Si", "Si", "Si", "Si", "Si", "Si", "C", "C", "C", "C", "C", "C", "C", "C", "Si", "Si", "Si", "Si", "Si", "Si", "Si", "Si", "C", "C", "C", "C", "C", "C", "C", "C", "Si", "Si", "Si", "Si", "Si", "Si", "Si", "Si", "C", "C", "C", "C", "C", "C", "C", "C", "Si", "Si", "Si", "Si", "Si", "Si", "Si", "Si", "C", "C", "C", "C", "C", "C", "C", "C"], "positions": [[10.48, 9.95, 2.233], [5.154, 9.95, 2.233], [0.177, 4.915, 2.233], [5.503, 4.915, 2.233], [1.589, 7.452, 2.278], [6.915, 7.453, 2.278], [3.742, 2.418, 2.278], [9.068, 2.418, 2.278], [0.008, 8.21, 2.0], [5.334, 8.21, 2.0], [10.648, 3.176, 2.0], [5.322, 3.176, 2.0], [1.751, 5.72, 2.093], [7.077, 5.72, 2.093], [3.58, 0.686, 2.093], [8.906, 0.686, 2.093], [2.654, 0.008, 3.532], [7.98, 0.009, 3.532], [2.677, 5.042, 3.533], [8.003, 5.043, 3.533], [4.447, 7.553, 3.497], [9.773, 7.553, 3.496], [6.21, 2.519, 3.496], [0.884, 2.519, 3.496], [2.685, 8.198, 3.559], [8.012, 8.198, 3.559], [2.646, 3.164, 3.559], [7.971, 3.164, 3.558], [4.435, 5.669, 3.545], [9.761, 5.669, 3.545], [6.222, 0.635, 3.545], [0.896, 0.635, 3.545], [5.313, 10.055, 5.114], [10.639, 10.055, 5.114], [5.344, 5.021, 5.114], [0.018, 5.021, 5.114], [7.104, 7.542, 5.118], [1.778, 7.54, 5.117], [8.879, 2.507, 5.117], [3.553, 2.506, 5.117], [5.322, 8.167, 5.096], [10.648, 8.167, 5.095], [5.335, 3.133, 5.095], [0.009, 3.133, 5.095], [7.121, 5.649, 5.109], [1.795, 5.648, 5.109], [8.862, 0.615, 5.109], [3.536, 0.614, 5.109], [7.989, 10.065, 6.646], [2.662, 10.064, 6.646], [7.994, 5.03, 6.646], [2.668, 5.03, 6.646], [9.775, 7.546, 6.646], [4.449, 7.546, 6.646], [0.882, 2.512, 6.646], [6.208, 2.512, 6.646], [7.998, 8.178, 6.646], [2.671, 8.177, 6.646], [7.985, 3.143, 6.646], [2.659, 3.143, 6.646], [9.771, 5.651, 6.646], [4.445, 5.651, 6.646], [0.885, 0.617, 6.646], [6.212, 0.617, 6.646], [10.638, 10.055, 8.177], [5.312, 10.055, 8.177], [0.018, 5.021, 8.177], [5.344, 5.021, 8.177], [1.777, 7.54, 8.174], [7.103, 7.54, 8.175], [3.553, 2.506, 8.174], [8.879, 2.506, 8.174], [10.648, 8.166, 8.196], [5.322, 8.167, 8.196], [0.009, 3.132, 8.196], [5.335, 3.132, 8.196], [1.795, 5.648, 8.182], [7.121, 5.648, 8.182], [3.536, 0.614, 8.182], [8.862, 0.614, 8.182], [2.655, 0.008, 9.76], [7.98, 0.008, 9.76], [2.676, 5.042, 9.76], [8.002, 5.042, 9.76], [4.447, 7.552, 9.796], [9.772, 7.552, 9.796], [6.209, 2.518, 9.796], [0.884, 2.518, 9.796], [2.685, 8.197, 9.734], [8.011, 8.197, 9.734], [2.645, 3.163, 9.734], [7.971, 3.163, 9.734], [4.434, 5.668, 9.748], [9.759, 5.668, 9.748], [6.222, 0.634, 9.748], [0.897, 0.634, 9.748], [5.153, 9.948, 11.059], [10.479, 9.948, 11.057], [5.503, 4.914, 11.058], [0.177, 4.914, 11.058], [6.913, 7.451, 11.014], [1.587, 7.451, 11.013], [9.068, 2.417, 11.014], [3.742, 2.417, 11.014], [5.335, 8.21, 11.292], [0.009, 8.21, 11.291], [5.321, 3.176, 11.292], [10.647, 3.176, 11.292], [7.075, 5.72, 11.199], [1.749, 5.72, 11.199], [8.907, 0.686, 11.199], [3.581, 0.686, 11.199]], "held_atoms": [0, 1, 2, 3, 4, 5, 6, 7, 8, 9, 10, 11, 12, 13, 14, 15, 16, 17, 18, 19, 20, 21, 22, 23, 24, 25, 26, 27, 28, 29, 30, 31, 32, 33, 34, 35, 36, 37, 38, 39, 40, 41, 42, 43, 44, 45, 46, 47], "kicked_atoms": [88], "direction_of_the_kick": [0, 0, 1], "moves_of_over_0.2_Å_by_the_end_of_the_trial_at_17.77_eV": {"Si 84": [0.01, 0.27, 0.19], "C 88": [4.4, 0.82, 5.14], "C 92": [-0.1, 0.18, 0.13], "C 95": [0.02, -0.19, 0.09], "Si 96": [0.01, 0.09, 0.2], "Si 100": [-0.01, 0.1, 0.23], "Si 101": [-0.1, -0.11, 1.0], "C 104": [0.07, 0.2, 0.27]}}, "run_times": ["r²SCAN relaxation in VASP (112 atoms): 429 s on 32 vCPUs (Intel Xeon).", "single point in VASP (r²SCAN), 7 runs (111 to 112 atoms): 86 to 1,016 s each on 32 vCPUs (AMD EPYC, Intel Xeon).", "single points of a free atom or molecule in VASP, in several spin states (r²SCAN) (1 atoms): 94 s on 16 vCPUs (AMD EPYC).", "a leg of a r²SCAN trajectory in VASP, 15 runs (112 atoms): 1,682 to 5,506 s each on 32 vCPUs (AMD EPYC, Intel Xeon).", "single points in VASP (r²SCAN, r²SCAN+rVV10, PBEsol, RPBE), 2 runs (111 to 112 atoms): 142 to 486 s each on 32 vCPUs (AMD EPYC).", "single points of a free atom or molecule in VASP, in several spin states (r²SCAN, r²SCAN+rVV10, PBEsol, RPBE) (1 atoms): 43 s on 16 vCPUs (AMD EPYC).", "r²SCAN single point in VASP, with Bader's charges by critic2 (112 atoms): 145 s on 32 vCPUs (AMD EPYC).", "single points in VASP (r²SCAN, HSE06), 2 runs (111 to 112 atoms): 1,579 to 3,311 s each on 32 vCPUs (Intel Xeon).", "single points of a free atom or molecule in VASP, in several spin states (r²SCAN, HSE06) (1 atoms): 45 s on 16 vCPUs (AMD EPYC)."]}